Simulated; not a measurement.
{"formula": "BiB3O6", "space_group": "C2", "property": "relaxed structure and ground state", "method": {"name": "B3LYP", "program": "dft", "in_general": "The crystal is relaxed with density functional theory in a plane-wave PAW code, using B3LYP, a hybrid functional that was fitted to molecules, with a fifth of exact exchange, with spin. DFT starts from a learned potential's guess (PET-MAD or PET-OMat) where that lies near the starting structure, and from the starting structure too where the guess goes far. A few collinear magnetic orders are tried wherever a moment survives, and the relaxation keeps the starting symmetry unless such an order lowers it. All this is at 0 K, for perfectly ordered crystals, without zero-point energy, spin–orbit coupling, a Hubbard U or long-range dispersion forces. Here r²SCAN relaxes each crystal first and searches its magnetic orders. B3LYP then relaxes it again on a coarser k-mesh, and its energy is corrected to the usual mesh by the change that r²SCAN shows between the two. In HSE06, where we tested it, that leaves an error of about 2 meV per atom in an insulator, and up to 20 in a metal. Where both functionals give a crystal no moments and a gap of over 0.15 eV, and r²SCAN shows that the coarser mesh displaces its structure, that is corrected in the same way.", "caveats": ["Spin–orbit coupling, which is left out, may narrow this gap. In our tests on 266 insulators with bismuth, pooled over methods from PBE and r²SCAN to hybrids and G₀W₀, it took 0.45 eV off the gap in the median, and up to 1.7."]}, "values": {"volume_Å3_per_atom": 12.34, "density_g_per_cm3": 4.54, "formation_energy_eV_per_atom": -2.323, "band_gap_eV": 5.7, "least_direct_gap_eV": 6.0, "magnetic_order": "none"}, "structure": {"cell": {"a": 6.881, "b": 5.56, "c": 6.683, "beta": 105.1}, "sites": [["Bi", "2a", 0, 0, 0], ["B", "2b", 0, 0.7717, 0.5], ["B", "4c", 0.2507, 0.6004, 0.3066], ["O", "4c", 0.0955, 0.9305, 0.6804], ["O", "4c", 0.1543, 0.6199, 0.4554], ["O", "4c", 0.214, 0.7265, 0.1242]], "relaxed_in": "B3LYP", "starting_structure": "a measured one from the Crystallography Open Database", "before_relaxation": {"space_group": "C2", "cell": {"a": 7.116, "b": 4.993, "c": 6.508, "beta": 105.62}, "sites": [["Bi", "2a", 0, 0, 0], ["B", "2b", 0, 0.709, 0.5], ["B", "4c", 0.248, 0.556, 0.306], ["O", "4c", 0.092, 0.885, 0.684], ["O", "4c", 0.146, 0.541, 0.451], ["O", "4c", 0.208, 0.706, 0.124]]}}, "measured": ["Measured at an unlisted temperature: a = 7.116 Å, b = 4.993 Å, c = 6.508 Å and β = 105.62° (Acta Crystallographica C 40, 343, 1984; COD 2018871). The relaxed volume is 10.8% larger. In the measured cell, the relaxed fractional coordinates put every atom within 0.22 Å of its measured place."], "notes_on_the_results": {"notes": ["Relaxed BiB₃O₆: space group C2, 10 atoms in the primitive cell, 12.34 Å³ per atom, 4.54 g/cm³", "Neighbours: Bi has 6 O (2 at 2.13, 2 at 2.42 and 2 at 2.65 Å, the nearest two 89° apart). B1 has 4 O (2 at 1.45 and 2 at 1.50 Å). B2 has 3 O (1 at 1.34, 1 at 1.37 and 1 at 1.40 Å). O1 has 2 B at 1.40 and 1.50 Å (128° apart) and 1 Bi at 2.42 Å. O2 has 2 B at 1.34 and 1.45 Å (137° apart). O3 has 1 B at 1.37 Å and 2 Bi at 2.13 and 2.65 Å.", "Formation energy: −2.323 eV per atom, from rhombohedral Bi (space group R-3m), α-rhombohedral B (space group R-3m) and O₂ molecules.", "Magnetism: no moments.", "r²SCAN had relaxed the crystal to 11.37 Å³ per atom.", "Band gap (B3LYP): 5.70 eV, indirect, from the zone-boundary point k = (1, 0, 0) to the zone-boundary point k = (0, 0, 0.5). The least direct gap is 6.00 eV, at the zone-boundary point k = (1, 0, 0). Spin–orbit coupling, which is left out, may narrow this gap. In our tests on 266 insulators with bismuth, pooled over methods from PBE and r²SCAN to hybrids and G₀W₀, it took 0.45 eV off the gap in the median, and up to 1.7. On this structure r²SCAN's gap is 4.48 eV, from the zone-boundary point k = (1, 0, −0.5) to the zone-boundary point k = (0, 0, 0.5), and its least direct gap is 4.80 eV. Here k is in the reciprocal axes of the conventional cell."]}, "run_times": {"this_calculation": ["r²SCAN single point, 4 runs (10 atoms): from 5 s (30 k-points) to 15 s (324 k-points) on 4 vCPUs (AMD EPYC), summing to 44 s.", "r²SCAN relaxation (10 atoms, 96 k-points, 7 steps): 12 s on 4 vCPUs (AMD EPYC).", "B3LYP relaxation, 2 runs (10 atoms, 30 k-points): 7 s (2 steps) and 17 s (8 steps) on 16 vCPUs (AMD EPYC).", "r²SCAN single point with band energies, 3 runs (10 atoms, 75 k-points): from 7 s (bands at 10 k-points) to 15 s (bands at 145 k-points) on 4 vCPUs (AMD EPYC), summing to 30 s.", "B3LYP single point with band energies (10 atoms, 48 k-points, bands at 3 k-points): 20 s on 16 vCPUs (AMD EPYC).", "Together these used 17 vCPU-minutes."]}}